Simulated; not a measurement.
{"formula": "Ti4NbAl", "space_group": "Cmcm", "property": "plasma frequency and Fermi velocity", "method": {"name": "r²SCAN", "program": "The DFT code and BoltzTraP2 26.3.1", "known_error": "In our tests on 28 metals, its plasma frequencies missed the measured ones by 13% in the median and were mostly too high, most of all in the magnets Fe and FeSn, at 1.7 and 2.6 times the measured."}, "notes": ["BoltzTraP2 interpolated the bands from 184 irreducible k-points. The sums over the Fermi surface are at 300 K, without spin–orbit coupling. The plasma frequency is Drude's, unscreened. All electrons are taken to have one mean free path λ, which isn't calculated. Correlations that make electrons heavier are left out.", "These are the figures of the magnetic order that is given, and can change much with that order.", "The remaining notes are on the crystal's structure and ground state.", "r²SCAN can give a metal moments that are too large, or that the real one lacks, and can choose the wrong order."], "structure": {"cell": {"a": 5.548, "b": 15.974, "c": 4.592}, "sites": [["Ti", "8g", 0.2502, 0.0418, 0.25], ["Ti", "8g", 0.2498, 0.2075, 0.25], ["Nb", "4c", 0, 0.8752, 0.25], ["Al", "4c", 0, 0.3767, 0.25]], "relaxed_in": "r²SCAN", "starting_structure": "a calculated one from the Alexandria database"}, "values": {"plasma_frequency_eV": 1.29, "rms_fermi_velocity_1e5_m_per_s": 1.69, "resistivity_times_mean_free_path_1e-16_ohm_m2": 53.3, "lowest_plasma_frequency_eV": 1.02, "highest_plasma_frequency_eV": 1.44, "resistivity_times_mean_free_path_along_best_axis_1e-16_ohm_m2": 44.3, "resistivity_times_mean_free_path_along_worst_axis_1e-16_ohm_m2": 80.0}, "ground_state": {"method": "r²SCAN", "program": "dft", "energy_above_hull_meV_per_atom": 67, "magnetic_order": "antiferromagnetic"}, "notes_on_the_results": {"notes": ["The plasma frequency is 1.44 eV along a, 1.35 along c and 1.02 along b, with a root mean square of 1.29. On their own k-mesh, these sums have 0.38 states per eV and atom at the Fermi level.", "The resistivity times λ is 44.3 × 10⁻¹⁶ Ω m² along a, 47.1 along c and 80.0 along b, with a harmonic mean of 53.3."]}, "run_times": {"this_property": ["r²SCAN single point with band energies, 3 runs (12 atoms, 448 k-points, spin-polarised): from 62 s (bands at 68 k-points) to 92 s (bands at 184 k-points) on 16 vCPUs (Intel Xeon), summing to 3.9 min.", "BoltzTraP2, band interpolation and Boltzmann transport, 2 runs (12 atoms, 18 bands): 4 s (68 irreducible k-points) and 5 s (184 irreducible k-points) on 4 vCPUs (AMD EPYC).", "Together these used 62 vCPU-minutes."]}}